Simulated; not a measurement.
{"material": "amorphous La₆₄Ti₃₆ oxide", "nominal_atomic_percent": {"La": 23.88, "O": 62.69, "Ti": 13.43}, "how_its_cells_were_made": "The learned potential PET-MAD-S 1.6 cooled 6 melts of about 100 atoms (starting temperature 3500 to 4200 K) at 76 to 250 K/ps, with its pressure corrected to DFT's, to 45% of their starting temperature, and then to 300 K in a few ps. VASP, in r²SCAN+rVV10 without spin, then relaxed each glass's atoms and volume at 0 K. Springs kept the hot anions from pairing. So fast a quench leaves more disorder than a real glass has, and the composition may really crystallise or unmix.", "cell": "Number 3 of 6. One cell's values scatter about the glass's.", "atoms_in_the_cell": {"La": 24, "O": 62, "Ti": 13}, "structure": {"method": "A learned potential's quench, last relaxed in r²SCAN+rVV10 by our DFT code.", "cubic_cell_side_angstrom": 11.284, "positions_angstrom": {"La": [[2.23, 9.6, 3.68], [11.24, 3.53, 5.83], [10.22, 10.63, 9.0], [4.72, 8.1, 6.0], [4.19, 0.67, 5.74], [0.13, 4.29, 0.08], [2.6, 5.77, 8.18], [5.96, 3.04, 2.4], [7.79, 9.25, 4.3], [2.19, 2.72, 3.11], [2.19, 0.69, 0.23], [5.96, 4.41, 8.04], [10.5, 0.31, 2.37], [1.74, 8.2, 0.51], [3.74, 4.63, 0.04], [10.8, 7.99, 6.16], [8.42, 1.98, 10.36], [4.92, 8.16, 10.0], [7.91, 5.74, 0.15], [8.17, 9.36, 0.33], [7.64, 1.67, 5.7], [8.14, 5.61, 5.2], [5.37, 6.88, 2.53], [2.31, 9.96, 8.17]], "O": [[0.88, 7.46, 2.91], [2.87, 9.51, 10.38], [6.49, 7.18, 4.64], [3.31, 7.38, 3.97], [2.65, 1.35, 7.79], [0.86, 0.44, 9.51], [1.38, 3.75, 7.62], [3.06, 9.87, 5.87], [7.54, 7.64, 9.95], [0.94, 7.5, 7.98], [9.5, 9.29, 2.34], [8.46, 2.16, 3.26], [5.89, 1.07, 3.94], [3.45, 2.87, 5.24], [10.01, 6.5, 1.26], [6.52, 1.85, 0.36], [8.05, 0.31, 8.38], [5.24, 9.47, 3.78], [9.91, 5.77, 9.75], [9.72, 8.25, 8.41], [10.27, 5.53, 6.97], [1.28, 6.23, 10.29], [8.66, 3.51, 6.78], [9.25, 3.63, 0.78], [9.24, 0.02, 5.1], [1.12, 10.37, 1.65], [3.77, 2.64, 1.48], [11.08, 8.67, 10.49], [1.62, 5.04, 4.7], [4.07, 4.85, 3.36], [6.5, 10.8, 6.13], [1.65, 2.91, 10.23], [6.38, 10.4, 10.23], [5.71, 2.0, 7.54], [7.67, 4.8, 2.84], [4.72, 5.92, 9.48], [9.49, 7.27, 4.12], [10.39, 3.16, 9.12], [4.27, 1.02, 10.34], [0.44, 1.35, 4.44], [7.65, 6.03, 7.58], [0.12, 9.87, 4.53], [4.65, 10.96, 8.08], [6.68, 10.78, 1.71], [3.64, 7.98, 8.03], [4.23, 10.86, 1.21], [6.39, 8.8, 7.91], [4.06, 3.49, 9.08], [6.14, 3.88, 5.2], [3.37, 0.38, 3.53], [11.07, 1.44, 7.08], [9.47, 0.12, 0.03], [7.81, 4.11, 9.46], [4.29, 5.6, 6.48], [10.14, 4.4, 3.95], [1.82, 4.97, 1.81], [5.79, 4.92, 0.93], [7.17, 7.67, 1.46], [3.83, 7.16, 0.73], [0.1, 10.11, 7.07], [0.55, 2.08, 1.54], [8.46, 8.28, 6.27]], "Ti": [[4.22, 1.73, 8.67], [7.95, 7.73, 8.08], [1.0, 2.24, 8.62], [11.08, 7.21, 9.41], [9.09, 3.72, 2.67], [5.16, 11.0, 2.87], [10.31, 7.63, 2.59], [2.15, 6.02, 3.35], [5.61, 0.25, 0.14], [6.45, 10.68, 7.96], [4.4, 4.38, 5.1], [10.99, 0.11, 5.65], [9.35, 4.52, 8.31]]}}, "density": {"method": "The volume that VASP's r²SCAN+rVV10 gave after the learned potential's quench.", "known_error": "It was 4% from the measured density (root mean square) in 45 oxide glasses and dense films.", "g_per_cm3": 5.72}, "thermal_conductivity": {"method": "Calculated by the harmonic theory of Allen and Feldman, in r²SCAN+rVV10 without spin, by our plane-wave PAW DFT code. That relaxed the cell's atoms again at its volume, to 0.003 eV/Å, and found its force constants by perturbation theory, at 500 eV and Γ. They were interpolated to 4×4×4 wavevectors, with the long-ranged forces of the Born charges. A mode's diffusivity sums its couplings to the others by the heat flux, and we gave that sum's delta function a Gaussian's standard deviation of 0.94 meV, which is four spacings of the lower half of the modes. The modes have Bose–Einstein statistics, and the structure is frozen at every temperature. Anharmonicity, the long free paths of sound waves, any electrons' heat and a film's interfaces are left out.", "known_error": "It usually reads low, and it failed its check on films. For about 55 bulk oxide glasses at room temperature, it gave a median 0.8 of the measured value, and 0.65 to 1.1 for eight in ten. About a quarter of those were measured as diffusivities, which we multiplied by our own heat capacities. For 19 oxide and nitride films the median was 0.8 too, but that range was 0.5 to 1.6, and it predicted the changes between one laboratory's films no better than assuming none. In–Zn and In–Ga–Zn oxides read 0.45 to 0.75, and no oxide of Hf or Zr could be checked. Other temperatures are nearly unchecked, and the cold values can be much lower still, as Si₃N₄'s was at 100 K.", "at_300_k_w_per_m_k": 0.802, "along_x_y_and_z_at_300_k_w_per_m_k": [0.783, 0.774, 0.848], "by_temperature_w_per_m_k": {"100 K": 0.427, "150 K": 0.578, "200 K": 0.682, "250 K": 0.753, "300 K": 0.802, "400 K": 0.861, "500 K": 0.894, "600 K": 0.913}}, "dielectric_response": {"method": "Perturbation theory in r²SCAN+rVV10 by our DFT code, on a shifted 2×2×2 mesh, with the ions' part from the harmonic modes at Γ. One soft mode can dominate that part in a cell.", "known_error": "These weren't themselves checked against measurements. In 356 oxide cells both constants were a median 2% above those of a method in VASP, whose static constant erred by about 25% against measured oxides. That one was 1.6 to 1.8 times too high for five of nine films with much La or Zr, and only 0.4 to 0.6 of the four highest measured constants, those of Nb₂O₅, SrTa₂O₆, LaLuO₃ and a bismuth borate.", "electronic_dielectric_constant": 4.55, "static_dielectric_constant": 26.3, "mean_born_charges_e": {"La": 4.24, "O": -2.57, "Ti": 4.42}}, "notes_on_the_results": {"remarks": ["1 of the 6 melts showed Bragg peaks at first, and ended amorphous only when cooled again, faster."]}, "run_times": ["r²SCAN+rVV10 relaxation, perturbation theory with a field and Allen–Feldman sums in our DFT code (99 atoms): 604 s on 16 vCPUs (AMD EPYC)."]}